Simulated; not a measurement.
{"film": "amorphous InGaZnO₄ (cooled at 270 K/ps)", "defect": "a proton", "series": "Protons in whole cells of amorphous In–Ga–Zn oxides, from film to film", "method": "Plane-wave PAW DFT in our DFT code, at the one k-point (¼, ¼, ¼) and at the film's own fixed lattice. r²SCAN found the structures, with the middle of a smooth cutoff at 330 eV in the searches and then at 540 eV. HSE06, DD-PBE0 and HISS are single points at those structures, at 510 eV. DD-PBE0 has 1/ε∞ = 0.279 of exact exchange, by the film's calculated ε∞, and HISS is a double range-separated hybrid. An even number of electrons was relaxed without spin, and then tested for a lower magnetic state in r²SCAN, but not in the hybrids. \"HSE06, relaxed\" has each structure converged again in HSE06. The search alone was at the k-point (½, ½, ½). A site is named by the metals about its O in the perfect film. The proton was relaxed from three starts on every O, and from more on the lower ones, with no anneal of the film. The hydride was relaxed in holes throughout the cell, and again about the lowest. A minimum or a hop wasn't kept if its atoms that move over 0.5 Å are 20 or more, and form a chain across the cell, and so join their own images. A glass can relax for good when it's disturbed. So at low or limiting minima the defect was undone and the film relaxed, and any gain of over 0.05 eV was added back there, and at each minimum that is nearer to that film than to the first. That test can miss a gain, so a low site may still owe some of its depth to one. It can also find a gain that a form hadn't taken, which puts that form too high. At −1, H was also searched throughout the cell as a hydroxyl beside two electrons that metals trap, mostly by drawing two metals together as the O between them made way. That search was at (¼, ¼, ¼), and passed over any form whose undoing left the glass itself lower. Each such form has its own correction for images. It had no hops, so how fast it arises is unknown. Hops between those minima were then tried in rounds, the likeliest to carry the flow first, by nudged elastic bands or from guessed saddles, and each saddle was converged and relaxed down both sides. It gets the lesser of their gains, and lies no lower than either. A converged elastic band also joins its own ends, at its top, and a low one that failed to was run longer, with twice the images. A band can step over a narrow saddle or a gain, or pass through a minimum or a hop that spans the cell, and so may join its ends too low. The search paired only minima whose O lie within 3.5 Å in the perfect film, and tried at most two hops between two O. But the film can shift two O together, so a last stage also allowed pairs whose O lie further apart, and any hop that was guessed to be low. It tried those that were likely to lower the way across, in up to six rounds. The long-range barrier is the top of the lowest way that was found from a site to its own periodic image, over the cell's lowest site, without the zero-point energy. The diffusivity D is that of one defect in equilibrium on the whole periodic network, as the mean of three axes. The search aims at the lowest way in any direction, so D is often that of one channel, which repeats from cell to cell. Rates are from harmonic transition-state theory with quantum modes and no thermal expansion, times Skodje and Truhlar's tunnelling factor for a parabolic barrier. A prefactor is one saddle's rate divided by exp(−barrier/kT), so it includes the zero-point energy, which the barrier leaves out. Every method's rate has r²SCAN's prefactor, in which any other mode within 15 cm⁻¹ of zero counts as 15. The modes are the whole cell's, at the search's settings. A site's share of the time includes its vibrations' free energy, and a rate from the lowest site counts only for that site's share. Only the sites and saddles that matter most were converged at 540 eV, and have their own hybrids and modes. The rest keep the search's energies, moved as those moved on average, though a hybrid can reorder them by a few tenths of an eV. A linear fit of ours, of the hybrids' energies to interatomic distances, then picked any further minima of charge +1 that a hybrid might put under the lowest, and up to three of those were converged too. One was passed over if it lay in another relaxed film, or if its own or a neighbour's undoing showed a gain in r²SCAN, or by that fit one of over half its depth in a hybrid. No value is the fit's. It also picked saddles to converge, where their assumed heights made a hybrid's way across seem too low or too high. A step's free energy is never taken as lower than that of either end. Where unconverged minima more than halved D in that way, the weightiest were converged too. A missed hop would make D too low, and a missed deeper site too high. A real film also has rarer and deeper sites than one cell, and other defects that trap, so fewer defects should move more slowly there. A formation energy has the Fermi level at the same method's conduction edge, with the atoms at rest, counts O from ½O₂ and H from ½H₂, and has Kumagai and Oba's correction for a charge's images, as the mean over the cell's converged structures at that charge. The level is the Fermi level at which the lowest forms that were found at the two charges tie, wherever they lie in the cell. It's counted from that edge, so one in the gap is negative. D at the edge is for the Fermi level at the conduction edge, if the proton freely becomes the cell's lowest hydride or, where that was searched, its lowest hydroxyl beside two trapped electrons, which are assumed not to move. It counts H's own three modes in each. A hydride can in fact hop, which may raise it by several decades where the (+1/−1) level is in the gap, while a lower form at −1 would lower it. In, Ga and Zn count as bonded to O within 2.65, 2.35 and 2.5 Å, and to H within 2.45, 2.2 and 2.25. A bond to O is broken or made if it passes that by 0.15 Å on both sides.", "film's_making": "The film is modelled by 8 cubic, periodic and stoichiometric cells of 168 atoms, with no surface and no hydrogen of their own. A learned potential cooled each from a melt, at 270 K/ps from 1,900 to 700 K, at no pressure. r²SCAN relaxed the cells to zero pressure, though a cube keeps a shear stress of about 1 GPa, and aged them: it put a vacancy (neutral, and +2) or a proton at each O, or a hydride beside each metal atom, relaxed, undid that and relaxed again, and kept any form that was over 0.04 eV lower with no O–O or metal–metal bond. A wider search can still find lower ones. A sputtered or ALD film isn't made so, and its structure may differ.", "known_errors": "In six cells of different compositions, r²SCAN's search went on with more starts at every O and about 70% more hops, but within its limits on which minima it pairs. That moved the barrier by at most 0.04 eV (3%), and D at 300 °C by at most 0.4 of a decade. An anneal by a learned potential, of 32 ps at up to 900 K, then led to a deeper site in two, by 0.12 and 0.18 eV (9 and 15% of the barrier, and about a decade in D), or in all six, by up to 0.5, if changes that span the cell count. In 14 cells the lowest site and the two weightiest saddles were converged again in a cell eight times as large, in r²SCAN at the lower cutoff and with no new search. The heights of 27 saddles moved by 0.12 eV (root mean square; 9% of the mean barrier), and by up to 0.3, while 1 didn't converge. None of those cells was of lowered density. Some of a site's depth in a hybrid may be a gain of the film's that r²SCAN lacks. The remaining tests were of single hops in such films. At the full cutoff and with opposite finite differences, 12 hops' r²SCAN prefactors moved by 0.08 of a decade (root mean square; 20%), but the harmonic approximation itself wasn't tested. At the same structures, 31 r²SCAN barriers differed in VASP by 0.05 eV (root mean square; 6%). Against the RPA at the same structures, 36 barriers of defects with H were on average 12% lower in r²SCAN, and 7 to 8% in HSE06 and DD-PBE0, while HISS's scattered by 12%. For 24 of bare vacancies, the root mean square difference was 5% in HSE06 and DD-PBE0, 10% in r²SCAN and 14% in HISS.", "lab_check": "For H⁺ in crystalline In₂O₃, HSE06's diffusivity at 450 °C was 6 times the measured one, within our bar of 30 times, but its activation energy was 44% (0.21 eV) too high, which misses our bar of 25%. In amorphous InGaZnO₄, HSE06's diffusivity (a geometric mean of eight cells) was off from four measured ones by a factor of 12 (from the logarithms' root mean square), within the bar of 30, being about 12 times too low at 100 °C and 19 times too high at 400. Its activation energy was 54% (0.44 eV) over the slope through those four, which misses the bar of 25%, and the other methods' were 46 to 68% over. The search was widened after the first comparison, in which HSE06 had a factor of 14 and 61%. The four are from one study, by way of a later paper's figure, of films rich in H whose ratio we took to be 1:1:1, and don't lie on one line: deuterium's slope up to 200 °C is 0.89 eV, and H's from 300 °C is 1.29. In crystalline ZnO, where we set no bar as measured slopes disagree, HSE06's diffusivity at 300 °C was about 85 times two measured ones, which traps may lower. Models of films' anneals and transistors' drift that were built on like calculations have missed their tests against measurements.", "cell": {"name": "cell 4", "atoms": "In24 Ga24 Zn24 O96", "side_Å": 12.87, "film's_density_g/cm³": 5.75, "defects_per_cm³": "5e+20"}, "search": "432 relaxations and 369 tried hops (9 of them in the last stage) gave 402 minima and 313 saddles that were kept. Of those, 3 sites and 16 tops were converged at 540 eV and kept, which in r²SCAN at 300 °C have 96% of the defect's time and 81% of the resistance. The main ones are given.", "lowest_sites": [{"site": "O 133 (In2Zn)", "hydrogen": [{"nearest_O_Å": 0.965, "next_O_Å": 2.59, "between_those_O_Å": 3.48, "nearest_O's_metals": "Zn at 2.11 Å (5 O), In at 2.20 Å (6 O), In at 2.24 Å (7 O)", "Bader_charge_e": 0.59}], "film's_change": {"furthest_move": "O by 0.78 Å", "move_over_0.5_Å": "4 O, 1 Zn and 1 Ga", "bonds_broken": "1 In–O, 2 Ga–O and 2 Zn–O", "bonds_made": "2 In–O and 3 Zn–O"}, "over_the_lowest_eV": {"r²SCAN": 0.0, "HSE06": 0.0, "DD-PBE0": 0.0, "HISS": 0.0, "HSE06, relaxed": 0.0}, "share_of_the_defect's_time_in_r²SCAN": {"100 °C": "17%", "400 °C": "18%"}}, {"site": "O 133 (In2Zn)", "hydrogen": [{"nearest_O_Å": 0.965, "next_O_Å": 2.57, "between_those_O_Å": 3.44, "nearest_O's_metals": "Zn at 2.13 Å (5 O), In at 2.20 Å (6 O), In at 2.23 Å (7 O)", "Bader_charge_e": 0.59}], "film's_change": {"furthest_move": "O by 0.82 Å", "move_over_0.5_Å": "3 O, 2 Zn and 1 Ga", "bonds_broken": "2 Ga–O and 2 Zn–O", "bonds_made": "1 In–O and 3 Zn–O"}, "over_the_lowest_eV": {"r²SCAN": 0.0, "HSE06": 0.02, "DD-PBE0": 0.04, "HISS": 0.09, "HSE06, relaxed": 0.04}, "share_of_the_defect's_time_in_r²SCAN": {"100 °C": "83%", "400 °C": "73%"}}], "lowest_way_across_in_r²SCAN": {"steps": 24, "sites": "O 75 (In2GaZn), O 91 (InGa2Zn), O 152 (GaZn3), O 96 (InGaZn), O 131 (InZn3), O 114 (InZn3), O 135 (InZn2), O 86 (In2Zn), O 89 (In3Zn), O 108 (In2Ga), O 106 (Ga2Zn), O 75 (In2GaZn)"}, "limiting_steps": [{"step": "the proton turns on its O", "top": "a saddle", "sites": ["InGaZn"], "H_moves_Å": 1.42, "film's_change": {"furthest_move": "In by 0.98 Å", "move_over_0.5_Å": "1 In and 1 O", "bonds_broken": "1 In–O", "bonds_made": "1 In–O"}, "hydrogen": [{"nearest_O_Å": 0.98, "next_O_Å": 1.72, "between_those_O_Å": 2.56, "nearest_O's_metals": "Ga at 1.85 Å (5 O), In at 2.10 Å (5 O)", "Bader_charge_e": 0.63}], "atoms_within_3.5_Å_of_the_moving_H_xyz": "H 0.00 0.00 0.00; O 0.23 -0.28 -0.91; O -0.40 1.39 0.93; Zn 1.45 1.56 0.51; Zn -0.64 0.02 2.28; In -1.36 0.38 -2.11; Ga 1.12 -1.60 -1.85; O 0.35 -1.82 2.03; O 2.58 0.32 1.53; O -2.42 -0.72 1.92; O -3.03 0.03 -1.05; O 2.38 1.77 -1.26; Ga -3.06 -1.23 0.24; O 2.57 -2.06 -0.67; O -0.80 -1.48 -3.01; Zn -1.38 3.03 0.96; O 0.35 -3.21 -1.30", "imaginary_wavenumber_cm⁻¹": 196, "over_the_lowest_site_eV": {"r²SCAN": 1.23, "HSE06": 1.24, "DD-PBE0": 1.24, "HISS": 1.23, "HSE06, relaxed": 1.26}, "prefactor_from_r²SCAN's_lowest_site_THz": {"100 °C": 1.5, "200 °C": 1.4, "300 °C": 1.3, "400 °C": 1.2}, "share_of_the_network's_resistance_in_r²SCAN": {"100 °C": "45%", "400 °C": "18%"}}, {"step": "the proton turns on its O", "top": "a saddle", "sites": ["In2Zn2"], "H_moves_Å": 2.11, "film's_change": {"furthest_move": "O by 0.29 Å"}, "hydrogen": [{"nearest_O_Å": 0.963, "next_O_Å": 2.12, "between_those_O_Å": 2.9, "nearest_O's_metals": "Zn at 2.03 Å (4 O), In at 2.25 Å (7 O)", "Bader_charge_e": 0.54}], "atoms_within_3.5_Å_of_the_moving_H_xyz": "H 0.00 0.00 0.00; O 0.49 0.72 -0.41; O 0.25 -1.30 1.65; Zn -1.64 -1.05 0.86; Zn -0.03 2.29 0.77; In 1.56 -0.32 -2.10; O -2.53 0.55 0.87; O 1.60 -2.24 -0.68; In 2.42 -1.19 1.08; Zn 0.64 0.32 2.89; O -1.96 -2.21 -0.62; O -0.51 1.81 2.56; O 3.16 0.03 -0.48; O -1.10 3.07 -0.73; O -0.01 0.68 -3.29; In 0.18 2.59 -2.35", "imaginary_wavenumber_cm⁻¹": 352, "over_the_lowest_site_eV": {"r²SCAN": 1.39, "HSE06": 1.48, "DD-PBE0": 1.51, "HISS": 1.6, "HSE06, relaxed": 1.51}, "prefactor_from_r²SCAN's_lowest_site_THz": {"100 °C": 23.0, "200 °C": 20.0, "300 °C": 19.0, "400 °C": 18.0}, "share_of_the_network's_resistance_in_r²SCAN": {"100 °C": "6%", "400 °C": "17%"}}, {"step": "the proton turns on its O", "top": "a saddle", "sites": ["InGa2Zn"], "H_moves_Å": 1.37, "film's_change": {"furthest_move": "O by 0.40 Å", "bonds_broken": "1 In–O", "bonds_made": "1 In–O"}, "hydrogen": [{"nearest_O_Å": 0.967, "next_O_Å": 1.99, "between_those_O_Å": 2.81, "nearest_O's_metals": "Ga at 1.87 Å (4 O), In at 2.11 Å (6 O)", "Bader_charge_e": 0.59}], "atoms_within_3.5_Å_of_the_moving_H_xyz": "H 0.00 0.00 0.00; O 0.81 0.44 0.29; O -0.66 -1.22 -1.43; O -1.92 0.47 0.71; Ga 1.33 1.05 -1.39; Ga -1.77 -1.34 0.02; O -0.35 -1.86 1.36; In 1.02 -0.44 2.19; O -0.39 1.64 -1.93; Zn -1.63 2.24 -0.55; O 1.70 -0.36 -2.53; O 2.27 -1.95 0.96; Ga 0.99 -2.14 -2.21; O 1.16 3.12 0.25; Zn -1.68 1.47 2.52; In -0.90 -0.20 -3.28; Ga 0.85 -3.23 0.76", "imaginary_wavenumber_cm⁻¹": 491, "over_the_lowest_site_eV": {"r²SCAN": 1.3, "HSE06": 1.51, "DD-PBE0": 1.58, "HISS": 1.83, "HSE06, relaxed": 1.53}, "prefactor_from_r²SCAN's_lowest_site_THz": {"100 °C": 53.0, "200 °C": 37.0, "300 °C": 31.0, "400 °C": 28.0}, "share_of_the_network's_resistance_in_r²SCAN": {"100 °C": "11%", "400 °C": "3%"}}, {"step": "the proton moves to another O, with its O–H bond whole at the top", "top": "a saddle", "sites": ["Ga2Zn", "In2GaZn"], "H_moves_Å": 1.92, "film's_change": {"furthest_move": "Ga by 1.14 Å", "move_over_0.5_Å": "1 Ga, 1 Zn, 2 O and 1 In", "bonds_broken": "1 In–O and 2 Ga–O", "bonds_made": "1 In–O and 2 Ga–O"}, "hydrogen": [{"nearest_O_Å": 0.994, "next_O_Å": 1.81, "between_those_O_Å": 2.61, "nearest_O's_metals": "Ga at 1.88 Å (5 O), Ga at 2.06 Å (5 O), In at 2.15 Å (6 O)", "Bader_charge_e": 0.64}], "atoms_within_3.5_Å_of_the_moving_H_xyz": "H 0.00 0.00 0.00; O -0.44 0.58 0.68; O -0.11 -0.17 -1.80; O 0.32 -1.85 1.21; Ga -1.73 1.39 -0.41; Ga 0.57 2.26 1.31; Zn 1.68 -2.16 -0.14; Ga -0.86 -1.85 -1.91; In -1.10 -0.23 2.56; O -2.67 -0.38 -0.88; O -0.17 2.90 -0.31; O 2.22 1.40 1.34; O 2.90 -0.95 -0.84; O -2.30 -1.67 1.64; In 1.94 -0.65 -2.69; Ga -1.13 -3.07 1.05; O 0.91 -2.62 -2.07", "imaginary_wavenumber_cm⁻¹": 76, "over_the_lowest_site_eV": {"r²SCAN": 1.32, "HSE06": 1.52, "DD-PBE0": 1.6, "HISS": 1.92, "HSE06, relaxed": 1.52}, "prefactor_from_r²SCAN's_lowest_site_THz": {"100 °C": 230.0, "200 °C": 140.0, "300 °C": 110.0, "400 °C": 89.0}, "share_of_the_network's_resistance_in_r²SCAN": {"100 °C": "5%", "400 °C": "1%"}, "sets_the_barrier_in": ["r²SCAN"]}, {"step": "the proton moves to another O", "top": "a saddle", "sites": ["In2Zn2", "In2Zn2"], "H_moves_Å": 2.01, "film's_change": {"furthest_move": "Zn by 0.38 Å"}, "hydrogen": [{"nearest_O_Å": 1.189, "next_O_Å": 1.29, "between_those_O_Å": 2.41, "nearest_O's_metals": "Zn at 2.05 Å (4 O), In at 2.23 Å (5 O), Zn at 2.27 Å (5 O), In at 2.41 Å (7 O)", "Bader_charge_e": 0.59}], "atoms_within_3.5_Å_of_the_moving_H_xyz": "H 0.00 0.00 0.00; O 0.13 0.11 -1.18; O 0.43 -0.07 1.21; In 1.97 -1.00 -0.08; In 0.60 2.16 -0.40; Zn -0.76 -1.26 2.26; O 2.52 1.25 -0.31; O -0.74 2.52 1.19; Zn -0.60 -1.76 -2.22; O 0.69 -2.64 -1.04; Zn 0.29 1.50 2.59; Zn 0.71 0.64 -3.07; O -1.54 -2.73 1.22; O -0.87 2.73 -1.84", "imaginary_wavenumber_cm⁻¹": 1080, "over_the_lowest_site_eV": {"r²SCAN": 1.33, "HSE06": 1.38, "DD-PBE0": 1.42, "HISS": 1.56, "HSE06, relaxed": 1.4}, "prefactor_from_r²SCAN's_lowest_site_THz": {"100 °C": 730.0, "200 °C": 220.0, "300 °C": 110.0, "400 °C": 72.0}, "share_of_the_network's_resistance_in_r²SCAN": {"100 °C": "0%", "400 °C": "2%"}, "sets_the_barrier_in": ["HISS"]}, {"step": "the proton turns on its O", "top": "a saddle", "sites": ["In2Zn2"], "H_moves_Å": 2.09, "film's_change": {"furthest_move": "O by 0.35 Å"}, "hydrogen": [{"nearest_O_Å": 0.954, "next_O_Å": 2.21, "between_those_O_Å": 2.93, "nearest_O's_metals": "Zn at 1.94 Å (4 O), Zn at 1.97 Å (4 O)", "Bader_charge_e": 0.51}], "atoms_within_3.5_Å_of_the_moving_H_xyz": "H 0.00 0.00 0.00; O -0.61 0.30 0.67; O -0.05 0.11 -2.20; In 1.57 -0.99 -1.26; Zn -1.52 -1.25 1.43; O 2.35 -0.39 0.60; In 0.16 2.13 -1.37; Zn -0.18 1.89 1.74; O 2.15 1.35 -1.36; O -0.93 2.95 0.21; O 0.08 -1.89 2.64; O 1.46 -2.90 0.26; O 0.26 -2.64 -2.06; O -2.01 -2.71 0.24", "imaginary_wavenumber_cm⁻¹": 674, "over_the_lowest_site_eV": {"r²SCAN": 1.46, "HSE06": 1.44, "DD-PBE0": 1.47, "HISS": 1.52, "HSE06, relaxed": 1.46}, "prefactor_from_r²SCAN's_lowest_site_THz": {"100 °C": 7.9, "200 °C": 7.0, "300 °C": 6.6, "400 °C": 6.4}, "share_of_the_network's_resistance_in_r²SCAN": {"100 °C": "0%", "400 °C": "2%"}, "sets_the_barrier_in": ["HSE06", "DD-PBE0", "HSE06, relaxed"]}], "long-range_barrier_eV": {"r²SCAN": 1.32, "HSE06": 1.44, "DD-PBE0": 1.47, "HISS": 1.56, "HSE06, relaxed": 1.46}, "its_range_across_methods": {"eV": 0.24, "percent_of_their_mean": 17}, "that_barrier_plus_the_lowest_site's_formation_energy_eV": {"r²SCAN": 0.0, "HSE06": 0.23, "DD-PBE0": 0.63, "HISS": 0.54, "HSE06, relaxed": 0.26}, "level_(+1/−1)_between_the_lowest_forms,_with_H⁻_alone_at_−1,_from_the_conduction_edge_eV": {"r²SCAN": 0.91, "HSE06": 0.74, "DD-PBE0": 0.34, "HISS": 0.41, "HSE06, relaxed": 0.72}, "that_level_with_the_lower_of_H⁻_and_a_hydroxyl_beside_two_trapped_electrons_eV": {"r²SCAN": 0.56, "HSE06": 0.31, "DD-PBE0": -0.11, "HISS": -0.08, "HSE06, relaxed": 0.29}, "methods_agree_on_that_one's_sign": false, "diffusivity": {"100 °C": {"log10_of_D_in_cm²/s": {"r²SCAN": -19.3, "HSE06": -20.6, "DD-PBE0": -20.9, "HISS": -21.9, "HSE06, relaxed": -20.7}, "range_in_decades": 2.7, "log10_of_D_at_the_edge": {"r²SCAN": -19.3, "HSE06": -20.6, "DD-PBE0": -23.4, "HISS": -23.9, "HSE06, relaxed": -20.7}, "proton's_over_deuteron's_in_r²SCAN": 1.9}, "200 °C": {"log10_of_D_in_cm²/s": {"r²SCAN": -15.7, "HSE06": -16.6, "DD-PBE0": -16.9, "HISS": -17.7, "HSE06, relaxed": -16.7}, "range_in_decades": 2.0, "log10_of_D_at_the_edge": {"r²SCAN": -15.7, "HSE06": -16.6, "DD-PBE0": -18.6, "HISS": -19.1, "HSE06, relaxed": -16.7}, "proton's_over_deuteron's_in_r²SCAN": 1.8}, "300 °C": {"log10_of_D_in_cm²/s": {"r²SCAN": -13.4, "HSE06": -14.0, "DD-PBE0": -14.2, "HISS": -14.9, "HSE06, relaxed": -14.1}, "range_in_decades": 1.5, "log10_of_D_at_the_edge": {"r²SCAN": -13.4, "HSE06": -14.0, "HSE06, relaxed": -14.1}, "proton's_over_deuteron's_in_r²SCAN": 1.8}, "400 °C": {"log10_of_D_in_cm²/s": {"r²SCAN": -11.8, "HSE06": -12.2, "DD-PBE0": -12.4, "HISS": -13.0, "HSE06, relaxed": -12.3}, "range_in_decades": 1.2, "log10_of_D_at_the_edge": {"r²SCAN": -11.8, "HSE06": -12.2, "DD-PBE0": -13.4, "HISS": -13.8, "HSE06, relaxed": -12.3}, "proton's_over_deuteron's_in_r²SCAN": 1.7}}, "Arrhenius_fit_of_D": {"activation_energy_eV": {"r²SCAN": 1.25, "HSE06": 1.39, "DD-PBE0": 1.42, "HISS": 1.48, "HSE06, relaxed": 1.4}, "log10_of_D0_in_cm²/s": {"r²SCAN": -2.5, "HSE06": -1.7, "DD-PBE0": -1.7, "HISS": -1.9, "HSE06, relaxed": -1.7}}, "notes": ["The defect was undone at 73 minima of charge +1, and gains of up to 0.30 eV were added back at 68 of all 402.", "At 1 of these sites and saddles the modes failed, or didn't suit a minimum or a saddle, so the others' stand in."], "run_times": ["rough r²SCAN relaxations of a search, in our DFT code, 7 runs (168 atoms): 33 to 120 s each on 4 vCPUs (AMD EPYC).", "rough r²SCAN searches for saddles, from guesses or nudged elastic bands, with their descents, in our DFT code, 15 runs (169 atoms): 919 to 2,469 s each on 4 vCPUs (AMD EPYC).", "rough r²SCAN searches for saddles, from guesses or nudged elastic bands, with their descents, in our DFT code, 88 runs (169 atoms): 38 to 194 s each on one H200.", "rough r²SCAN relaxations of a search, in our DFT code, 32 runs (168 atoms): 8 to 20 s each on one H200.", "rough r²SCAN searches for saddles, from guesses or nudged elastic bands, with their descents, in our DFT code, 17 runs (169 atoms): 41 to 110 s each on one H100.", "rough r²SCAN relaxations of a search, in our DFT code, 33 runs (168 atoms): 27 to 116 s each on 8 vCPUs (AMD EPYC, Intel Xeon).", "rough r²SCAN relaxations of a search, in our DFT code, 7 runs (168 atoms): 9 to 19 s each on one H100.", "rough r²SCAN searches for saddles, from guesses or nudged elastic bands, with their descents, in our DFT code, 9 runs (169 atoms): 100 to 916 s each on 8 vCPUs (AMD EPYC, Intel Xeon).", "rough r²SCAN nudged elastic bands with twice the images, and their saddles and descents, in our DFT code (169 atoms): 2,332 s on 8 vCPUs (Intel Xeon).", "r²SCAN relaxation and single point, in our DFT code, 3 runs (169 atoms): 12 to 19 s each on one H200.", "single points in HSE06, DD-PBE0, HISS, with the search for lower states, in our DFT code, 5 runs (169 atoms): 42 to 73 s each on one H100.", "HSE06 relaxation and single point, in our DFT code, 3 runs (169 atoms): 22 to 43 s each on one H200.", "the whole cell's rough r²SCAN force constants, by finite differences, in our DFT code, 15 runs (169 atoms): 122 to 178 s each on one H200.", "single points in HSE06, DD-PBE0, HISS, with the search for lower states, in our DFT code, 14 runs (169 atoms): 38 to 59 s each on one H200.", "r²SCAN saddle search and single point, in our DFT code, 12 runs (169 atoms): 13 to 20 s each on one H200.", "HSE06 saddle search and single point, in our DFT code, 12 runs (169 atoms): 27 to 42 s each on one H200.", "the molecule H₂ in each method, in our DFT code (2 atoms): 52 s on one H200.", "r²SCAN saddle search and single point, in our DFT code, 4 runs (169 atoms): 198 to 663 s each on 8 vCPUs (AMD EPYC, Intel Xeon).", "HSE06 saddle search and single point, in our DFT code, 4 runs (169 atoms): 31 to 45 s each on one H100.", "the whole cell's rough r²SCAN force constants, by finite differences, in our DFT code, 4 runs (169 atoms): 131 to 153 s each on one H100."]}